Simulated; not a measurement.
{"formula": "LaMnInSe3", "space_group": "Pnma", "property": "orbital make-up of the electronic states", "method": {"name": "r²SCAN+rVV10, with Löwdin's projections of the states", "program": "our DFT code", "known_error": "In our tests on 61 crystals, our DFT code and VASP agreed within 0.05 eV on a centre and 1 point on a share nine times in ten, but another choice of orbitals often changes a share by 10 to 60% of itself, and typically moves a centre by 0.1 eV, or by 0.3 for an early metal's d and 0.7 for a metal's p."}, "notes": ["Our DFT code projects the states on free atoms' orbitals, made orthogonal by Löwdin's method, and our own script averages over energy, so counts and shares are approximate.", "A shell's centre is the mean energy of the middle 80% of its filled states, over all its element's atoms, and its marks are the means around their 10% and 90% points. Its count includes its share of the bonds, so a formally empty shell has one too.", "Energies are from the valence-band top, and states are counted down to −12 eV, or −17 for La 5d, In 5s, In 5p and Se 4p. A shell may have gaps between its marks, so its centre is a mean and needn't be a level. Weight in a distant band can pull a mark far out, and the centre too.", "The shares of the highest filled and the lowest empty state are means over any states that are degenerate with them. Those within 0.3 eV can differ, since a flatter band nearby can outweigh that state.", "The rest of the states lies in shells that aren't named, such as most elements' outer s, or in no orbital, as between the atoms. Most metals' empty p shells aren't projected on, so their neighbours' counts and shares take in part of that weight.", "The d shell of La is wide enough to take in part of the neighbours' states, so its weight in the filled states can be too high.", "The f shell of La is empty in the free atom, so its count is mixed in from other states, and its weight in the filled states depends much on the projection.", "r²SCAN puts the empty f levels of La too low, so their share of the lowest empty states can be too high.", "These states are calculated without spin–orbit coupling, which would split In 5p and Se 4p.", "The remaining notes are on the crystal's structure and ground state.", "Without a U, the gap in r²SCAN+rVV10 of a compound with moments on an open d shell can be several times too narrow.", "r²SCAN+rVV10 can choose the wrong magnetic order, or give one to a crystal that really has none."], "values": {"filled_shells": {"La 5d": {"electrons_per_atom": 1.8, "centre_eV": null, "lower_mark_eV": null, "upper_mark_eV": -1.2}, "La 4f": {"electrons_per_atom": 0.2, "centre_eV": -1.68, "lower_mark_eV": -3.4, "upper_mark_eV": -0.5}, "Mn 3d": {"electrons_per_atom": 5.3, "centre_eV": -3.03, "lower_mark_eV": -4.1, "upper_mark_eV": -1.2}, "In 5s": {"electrons_per_atom": 1.9, "centre_eV": -3.12, "lower_mark_eV": -5.4, "upper_mark_eV": -0.4}, "In 5p": {"electrons_per_atom": 1.1, "centre_eV": null, "lower_mark_eV": null, "upper_mark_eV": -1.4}, "Se 4p": {"electrons_per_atom": 4.7, "centre_eV": -2.66, "lower_mark_eV": -4.6, "upper_mark_eV": -1.0}}, "shares_within_0.3_eV_of_the_valence_band_top_percent": {"Se 4p": 49, "In 5s": 22, "Mn 3d": 15, "In 5p": 4, "La 5d": 4, "La 4f": 2, "the rest": 4}, "shares_within_0.3_eV_of_the_conduction_band_bottom_percent": {"Mn 3d": 34, "La 5d": 33, "In 5p": 10, "La 4f": 7, "Se 4p": 6, "the rest": 10}, "shares_of_the_highest_filled_state_percent": {"Se 4p": 46, "In 5s": 35, "La 4f": 6, "In 5p": 4, "Mn 3d": 3, "La 5d": 3, "the rest": 3}, "shares_of_the_lowest_empty_state_percent": {"La 5d": 45, "Mn 3d": 33, "La 4f": 5, "In 5p": 5, "Se 4p": 4, "the rest": 8}}, "structure": {"cell": {"a": 12.049, "b": 4.372, "c": 12.229}, "sites": [["La", "4c", 0.011, 0.25, 0.177], ["Mn", "4c", 0.2585, 0.25, 0.8082], ["In", "4c", 0.1669, 0.25, 0.5119], ["Se", "4c", 0.1077, 0.25, 0.9458], ["Se", "4c", 0.2721, 0.25, 0.2046], ["Se", "4c", 0.4618, 0.25, 0.848]], "relaxed_in": "r²SCAN+rVV10", "starting_structure": "a calculated one from the Open Quantum Materials Database"}, "ground_state": {"method": "r²SCAN+rVV10", "program": "our DFT code", "energy_above_hull_meV_per_atom": 62, "magnetic_order": "antiferromagnetic"}, "notes_on_the_results": {"notes": ["Part of La 5d lies far down, among the s bands, which pull its lower mark down to −11.3 eV, and can pull its centre too, which comes out at −3.53 eV, so neither is given as a value.", "Part of In 5p lies far down, among the s bands, which pull its lower mark down to −12.7 eV, and can pull its centre too, which comes out at −4.34 eV, so neither is given as a value."]}, "run_times": {"this_property": ["Our DFT code, r²SCAN+rVV10 single point with density of states (48 atoms, 3×3×3 k-mesh, 175-point k-mesh for the density of states, spin-polarised): 8.8 min on 16 vCPUs (AMD EPYC)."]}}